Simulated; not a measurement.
{"formula": "Na2CdSnS4", "space_group": "I-4", "property": "relaxed structure and ground state", "method": {"name": "PBE0", "program": "dft", "in_general": "The crystal is relaxed with density functional theory in a plane-wave PAW code, using PBE0, a hybrid functional with a quarter of exact exchange, with spin. DFT starts from a learned potential's guess (PET-MAD or PET-OMat) where that lies near the starting structure, and from the starting structure too where the guess goes far. A few collinear magnetic orders are tried wherever a moment survives, and the relaxation keeps the starting symmetry unless such an order lowers it. All this is at 0 K, for perfectly ordered crystals, without zero-point energy, spin–orbit coupling, a Hubbard U or long-range dispersion forces. Here r²SCAN relaxes each crystal first and searches its magnetic orders. PBE0 then relaxes it again on a coarser k-mesh, and its energy is corrected to the usual mesh by the change that r²SCAN shows between the two. In HSE06, where we tested it, that leaves an error of about 2 meV per atom in an insulator, and up to 20 in a metal. Where both functionals give a crystal no moments and a gap of over 0.15 eV, and r²SCAN shows that the coarser mesh displaces its structure, that is corrected in the same way.", "caveats": ["PBE0 is meant for wide gaps. In our tests, those that it put under 5 eV were 0.5 eV too wide on average, though ZnO's and AgCl's were a little too narrow."]}, "structure": {"cell": {"a": 6.365, "c": 10.642}, "sites": [["Na", "2a", 0, 0, 0], ["Na", "2c", 0, 0.5, 0.25], ["Cd", "2b", 0, 0, 0.5], ["Sn", "2d", 0, 0.5, 0.75], ["S", "8g", 0.2101, 0.2647, 0.6274]], "relaxed_in": "PBE0", "starting_structure": "a calculated one from the Materials Project", "before_relaxation": {"space_group": "C2", "cell": {"a": 9.004, "b": 10.498, "c": 6.467, "beta": 133.8}, "sites": [["Na", "2a", 0, 0, 0], ["Na", "2b", 0, 0.2537, 0.5], ["Cd", "2a", 0, 0.4873, 0], ["Sn", "2b", 0, 0.7374, 0.5], ["S", "4c", 0.2115, 0.6117, 0.4719], ["S", "4c", 0.2296, 0.8597, 0.9403]]}}, "values": {"volume_Å3_per_atom": 26.94, "density_g_per_cm3": 3.12, "formation_energy_eV_per_atom": -0.908, "band_gap_eV": 3.76, "least_direct_gap_eV": 3.76, "magnetic_order": "none"}, "notes_on_the_results": {"notes": ["Relaxed Na₂CdSnS₄: space group I-4, 8 atoms in the primitive cell, 26.94 Å³ per atom, 3.12 g/cm³", "The crystal began in space group C2 with 8 atoms in the primitive cell, and ended within 0.03 Å of this higher symmetry.", "Neighbours: Na1 has 4 S at 2.74 Å [NaS₄ tetrahedron, angles 104 to 121°]. Na2 has 4 S at 2.82 Å [NaS₄ tetrahedron, angles 102 to 125°]. Cd has 4 S at 2.54 Å [CdS₄ tetrahedron, angles 107 to 116°]. Sn has 4 S at 2.39 Å [SnS₄ tetrahedron, angles 107 to 114°]. S has 1 Sn at 2.39 Å, 1 Cd at 2.54 Å and 2 Na at 2.74 and 2.82 Å.", "Formation energy: −0.908 eV per atom, from bcc Na (space group Im-3m), hcp Cd (space group P6_3/mmc), grey Sn (space group Fd-3m) and orthorhombic S₈ (space group Fddd).", "Magnetism: no moments.", "r²SCAN had relaxed the crystal to 26.72 Å³ per atom.", "The first relaxation, in r²SCAN, raised the starting structure's symmetry, so PBE0 began with the higher symmetry.", "Band gap (PBE0): 3.76 eV, direct, at Γ. On this structure r²SCAN's gap is 2.51 eV, and direct. PBE0 is meant for wide gaps. In our tests, those that it put under 5 eV were 0.5 eV too wide on average, though ZnO's and AgCl's were a little too narrow."]}, "run_times": {"this_calculation": ["r²SCAN single point, 3 runs (8 atoms): from 5 s (3×3×3 k-mesh) to 16 s (48 k-points, spin-polarised) on 4 vCPUs, summing to 33 s.", "r²SCAN relaxation, 3 runs (8 atoms): from 14 s (48 k-points, 6 steps) to 25 s (180 k-points, 2 steps) on 4 vCPUs (Intel Xeon 6975P-C), summing to 56 s.", "PBE0 relaxation (8 atoms, 3×3×3 k-mesh, 5 steps): 56 s on 16 vCPUs (Intel Xeon).", "r²SCAN single point with band energies, 2 runs (8 atoms, 48 k-points): 7 s (bands at 5 k-points) and 15 s (bands at 109 k-points) on 4 vCPUs (AMD EPYC).", "PBE0 single point with band energies (8 atoms, 48 k-points, bands at 2 k-points): 24 s on 16 vCPUs (AMD EPYC).", "Together these used 29 vCPU-minutes."]}}